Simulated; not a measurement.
{"film": "amorphous In–Ga–Zn oxide (In:Ga:Zn = 1:3:2)", "defect": "two H in an oxygen vacancy", "method": "Plane-wave PAW DFT in VASP 6.6.1, with the potentials In_d, Ga_d_GW, Zn, O and H, at 450 eV, in a periodic amorphous cell of about 72 metal atoms, made self-consistent at the one k-point (¼, ¼, ¼). Each run begins with a rough one in PBEsol, which in a charged cell gives a BRMIX warning, as it starts from neutral atoms. Every run is a single point at a structure that r²SCAN relaxed in our DFT code, in a cell that a learned potential had quenched. A defect's structure is a minimum from a search about one site. It needn't be the lowest there, nor its charge the stable one. The cell has one defect for about 100 O, and a uniform background cancels any charge. Its O are matched to the perfect film's by the least movement, which also names any vacant site, and a distance from the defect is from the nearest of that site and its H. r²SCAN and LAK are meta-GGAs, and HSE06 is a screened hybrid. A shift is a core electron's binding energy, as XPS sees it, less its element's mean in the perfect cell. An initial-state shift has no hole, and is that of the depth of r²SCAN's 1s level, for the metals too. A shift with the hole comes from the cost in total energy of taking an electron from one atom's O 1s, In 3d, Ga 2p or Zn 2p shell and out of the cell, while the valence electrons relax, without spin, and the atoms and the other core electrons are held. That cost less the 1s level's depth is set against its mean over eight O, or two atoms of that metal, drawn at random from the perfect cell, and the difference is added to the initial-state shift. A defect's cell is aligned with the perfect one on the levels of the half of the atoms that lie furthest from the defect. The atoms described are any hydroxyl's O, the nearest metal to any H on metal and, where electrons are trapped, the nearby metal or pair of metals whose spheres gain most s electrons in r²SCAN. Beside an H, those must also match the metals that hold the electrons in our DFT code. If that leaves no O or no metal, the most changed one is added, which is that within 4 Å whose 1s level the defect moves most, up or down. In, Ga and Zn count as bonded to O within 2.65, 2.35 and 2.5 Å, and to H within 2.45, 2.2 and 2.25, and H to O within 1.3.", "film's_making": "The film is modelled by 8 cubic, periodic and stoichiometric cells of 168 atoms, with no surface and no hydrogen of their own. A learned potential cooled each from a melt, at 10 K/ps from 1,900 to 700 K, at no pressure. r²SCAN relaxed the cells to zero pressure, though a cube keeps a shear stress of about 1 GPa, and aged them: it put a vacancy (neutral, and +2) or a proton at each O, or a hydride beside each metal atom, relaxed, undid that and relaxed again, and kept any form that was over 0.04 eV lower with no O–O or metal–metal bond. A wider search can still find lower ones. A sputtered or ALD film isn't made so, and its structure may differ.", "known_errors": "An initial-state shift can have the wrong sign beside a defect: in our first 450 or so defects, r²SCAN's hole added 0.4 to 1.0 eV at a hydroxyl, and took 0.3 to 1.0 eV from a metal with trapped electrons, 0.2 ± 0.1 from a hydride's metal and 0.1 ± 0.2 from an O beside a vacancy. Beside a charged defect that was alone, with no free carriers, the shifts would be roughly 0.2 eV higher for each positive charge and lower for each negative one, which can be 100% of them, and that isn't added. The few drawn atoms leave the zero of the shifts with a hole unsure by about 0.04 eV, or 8% of a shift of 0.5 eV. In five defects' cells, a cutoff of 600 eV or four k-points moved r²SCAN's shifts by at most 0.01 eV, or 2% of their mean size. Between gases, such shifts were within about 5% of those of PySCF with all electrons, though each metal had only two or three gases. No larger cell was tried, and no second code has repeated a film.", "lab_check": "Against hydroxyls' measured O 1s shifts in eight crystalline hydroxides and oxyhydroxides, r²SCAN's were 14% (0.16 eV) off on average, mostly too small, which passes our bar of 25%. LAK's and HSE06's were 12% off. In amorphous InGaZnO₄, ZnGa₂O₄ and ZnAl₂O₄, seven separations of O 1s from a metal's line, less the same in that metal's own oxide, were 92% (0.23 eV) off in r²SCAN, which misses that bar, though the sources themselves scatter by 0.1 to 0.3 eV. The shifts of metal–metal bonds in GaSe and InSe had the right sign and were 33% too small, but are too few for a test. No shift at a vacancy or a hydride was checked.", "series": "XPS shifts: pairs of H in oxygen vacancies in amorphous In–Ga–Zn oxide (In:Ga:Zn = 1:3:2)", "cell": {"name": "cell 1, site 145", "atoms_with_no_defect": "In12 Ga36 Zn24 O96", "side_Å": 12.82, "film's_density_g/cm³": 5.48}, "charge": "+2", "hydrogen_is": "one H on metal and a hydroxyl", "metals_about_the_vacant_site_in_the_perfect_film": "Ga2Zn", "atoms_within_4_Å_of_the_defect_or_described_below,_by_their_numbers_in_this_cell,_xyz_in_Å": "the vacant site: -0.40 0.47 0.48; H 167: 0.00 0.00 0.00; H 168: 0.22 3.20 2.37; O 149: 1.06 3.64 2.08; Ga 39: 1.18 0.04 1.02; O 134: -1.96 1.37 0.39; Zn 52: -1.64 -0.29 -0.73; O 86: -1.20 2.32 3.19; Ga 43: -2.09 1.10 2.18; Zn 61: 2.41 3.58 3.49; O 126: 0.85 0.25 2.82; In 7: 1.76 3.16 0.15; O 121: -0.96 -2.41 -0.77; O 105: -1.98 4.31 1.23; O 143: 2.06 -1.58 0.91; O 111: 2.43 1.25 0.46; Zn 56: -0.28 1.78 4.73; O 78: -2.09 -0.71 2.49; O 130: 1.49 2.69 4.99; Zn 58: -2.65 3.73 2.92; Ga 19: -1.81 3.11 -0.20; O 136: -1.61 0.16 -2.62; Ga 12: -1.10 5.95 1.37; O 79: -0.13 3.50 -0.83; O 142: 0.39 -6.20 2.23; O 129: -3.26 -1.33 -0.13; O 160: 1.07 -1.90 -2.70; Ga 13: 0.47 -3.20 -1.52; In 6: 2.25 6.07 1.62; In 10: -0.34 -1.38 3.61; O 76: 3.60 1.98 3.17; O 75: 1.77 5.29 -0.28; O 89: 3.36 -0.50 -1.51; O 123: 3.11 5.34 3.36; Zn 54: -0.17 -0.77 -3.67; In 3: 2.41 0.66 4.29; Ga 42: 1.59 -3.25 1.54; Ga 29: 3.73 -1.41 0.09", "atoms": [{"line": "O 1s of atom 149", "is": "a hydroxyl's O", "neighbours_(and_how_many_O_each_metal_has)": "Zn at 1.96 Å (4 O), In at 2.11 Å (6 O); H at 0.985 Å", "from_the_defect_Å": 0.98, "in_the_perfect_film": "Zn at 1.89 Å (4 O), In at 2.03 Å (6 O), In at 2.18 Å (5 O)", "moved_from_there_Å": 0.39, "initial-state_shift_in_r²SCAN_eV": 0.41, "of_which_the_change_from_the_perfect_film_eV": 1.36, "shift_with_the_hole_eV": {"r²SCAN": 1.03, "LAK": 1.17, "HSE06": 1.03}}, {"line": "Ga 2p of atom 39", "is": "the nearest metal to an H on metal", "neighbours": "O at 1.83, 1.84 and 1.84 Å; H at 1.57 Å; nearest metal Ga at 3.07 Å", "from_the_defect_Å": 1.57, "in_the_perfect_film": "O at 1.80, 1.82, 1.83 and 1.84 Å; nearest metal Ga at 3.04 Å", "moved_from_there_Å": 0.17, "initial-state_shift_in_r²SCAN_eV": -0.01, "of_which_the_change_from_the_perfect_film_eV": 0.2, "shift_with_the_hole_eV": {"r²SCAN": -0.19, "LAK": -0.2, "HSE06": -0.21}}], "other_atoms_within_4_Å": {"columns": "the atom (and its neighbours), its distance from the defect in Å, its initial-state shift in r²SCAN, and the change in that from the perfect film, in eV", "rows": ["O 134 (Ga2Zn, was Ga3) 1.81 0.04 0.06", "Zn 52 (4 O and 1 H, was 4 O) 1.82 0.21 0.15", "O 86 (GaZn2) 1.86 -0.10 0.32", "Ga 43 (4 O) 2.47 0.18 0.29", "Zn 61 (4 O) 2.48 0.23 0.39", "O 126 (In2Ga) 2.66 0.13 -0.07", "In 7 (6 O) 2.70 -0.30 0.29", "O 121 (Ga2Zn) 2.71 -0.09 -0.22", "O 105 (Ga2Zn) 2.72 0.22 0.31", "O 143 (Ga3) 2.75 0.14 -0.21", "O 111 (InGaZn) 2.77 -0.01 0.05", "Zn 56 (4 O) 2.80 0.22 0.04", "O 78 (InGa2) 2.87 0.50 0.35", "O 130 (InGaZn2) 2.96 0.58 -0.02", "Zn 58 (4 O) 2.98 0.07 0.76", "Ga 19 (4 O) 3.06 -0.21 -0.12", "O 136 (InZn3) 3.08 -0.04 -0.08", "Ga 12 (4 O) 3.21 -0.03 0.09", "O 79 (InGa2) 3.23 -0.03 0.05", "O 142 (In2Ga) 3.43 -0.19 0.25", "O 129 (Ga3Zn) 3.44 0.20 0.01", "O 160 (Ga2Zn) 3.47 0.29 -0.13", "Ga 13 (4 O) 3.58 0.12 -0.13", "In 6 (4 O, was 5 O) 3.60 0.01 0.58", "In 10 (5 O) 3.63 0.09 0.00", "O 76 (InGaZn2) 3.68 0.70 0.44", "O 75 (In3Ga) 3.72 0.14 0.41", "O 89 (Ga3) 3.72 0.49 0.00", "O 123 (InZn3) 3.73 0.18 0.44", "Zn 54 (4 O) 3.76 0.23 -0.11", "In 3 (5 O) 3.86 0.60 0.20", "Ga 42 (4 O) 3.93 -0.02 -0.12", "Ga 29 (4 O) 3.98 0.07 -0.11"]}, "initial-state_shifts_in_r²SCAN_of_the_cell's_94_O_other_than_a_hydroxyl's": {"mean_change_from_the_perfect_film_of_the_18_within_4_Å_eV": 0.11, "greatest_eV": {"here": 0.82, "at_the_same_sites_in_the_perfect_film": 0.8}, "number_over_+0.8_eV": {"here": 1, "at_the_same_sites_in_the_perfect_film": 0}}, "rough_addition_to_the_shifts_beside_the_defect_if_it_were_alone,_with_no_background_or_free_carriers,_as_a_point_charge_in_the_film's_calculated_static_permittivity_eV": 0.47, "mean_seconds_for_one_hole_on_16_vCPUs,_with_the_last_two_starting_from_r²SCAN's_orbitals": {"the start in PBEsol": 238, "r²SCAN": 434, "LAK": 412, "HSE06": 2350}, "run_times": ["r²SCAN ground state, with core levels and field gradients, in VASP, 2 runs (168 to 169 atoms): 654 to 764 s each on 16 vCPUs (AMD EPYC, Intel Xeon).", "single points with a core hole in r²SCAN, then LAK, then HSE06, in VASP, 2 runs (169 atoms): 3,212 to 3,660 s each on 16 vCPUs (AMD EPYC, Intel Xeon).", "LAK ground state, with core levels and field gradients, in VASP (169 atoms): 1,032 s on 16 vCPUs (Intel Xeon).", "HSE06 ground state, with core levels and field gradients, in VASP (169 atoms): 4,134 s on 16 vCPUs (AMD EPYC)."]}